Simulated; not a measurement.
{"material": "amorphous Co₇₃Ge₁₃Zr₉B₅", "nominal_atomic_percent": {"B": 5.0, "Co": 73.0, "Ge": 13.0, "Zr": 9.0}, "how_its_cells_were_made": "The learned potential PET-OMat-S 1.0 cooled 4 melts of about 100 atoms (starting temperature 3100 to 3300 K) at 84 to 92 K/ps, with its pressure corrected to DFT's, to 45% of their starting temperature, and then to 300 K in a few ps. VASP, in r²SCAN at one k-point, with collinear spin from a ferromagnetic start, then relaxed each glass's atoms and volume at 0 K. So fast a quench leaves more disorder than a real glass has, and the composition may really crystallise or unmix.", "cell": "Number 3 of 4. One cell's values scatter about the glass's.", "atoms_in_the_cell": {"B": 5, "Co": 73, "Ge": 13, "Zr": 9}, "structure": {"method": "A learned potential's quench, relaxed in r²SCAN by VASP.", "cubic_cell_side_angstrom": 10.656, "positions_angstrom": {"B": [[4.99, 4.65, 7.34], [0.1, 6.93, 3.09], [9.2, 6.42, 5.8], [9.96, 2.32, 8.96], [0.36, 10.04, 8.02]], "Co": [[7.19, 7.69, 2.11], [7.33, 2.37, 5.75], [1.06, 5.2, 2.29], [0.61, 1.87, 10.45], [0.79, 1.56, 7.84], [9.16, 3.03, 7.26], [2.49, 4.9, 4.65], [0.28, 8.59, 9.47], [3.89, 7.34, 8.25], [1.81, 10.6, 9.38], [7.01, 4.52, 6.72], [2.68, 1.08, 1.0], [0.77, 3.48, 4.12], [0.32, 6.03, 4.88], [10.12, 5.41, 7.29], [9.16, 8.85, 0.57], [9.14, 2.11, 3.76], [8.02, 2.57, 1.77], [5.25, 9.44, 1.79], [2.12, 9.0, 7.7], [9.86, 6.53, 9.26], [6.76, 9.16, 0.18], [7.09, 8.84, 6.76], [0.76, 3.98, 8.83], [5.33, 5.52, 0.96], [1.98, 3.75, 0.67], [9.6, 6.57, 1.42], [8.77, 6.46, 3.69], [5.92, 5.55, 8.87], [4.39, 8.79, 6.5], [9.46, 10.47, 4.28], [1.48, 6.42, 8.18], [3.34, 3.19, 7.31], [7.55, 10.22, 2.52], [9.86, 0.21, 9.54], [6.04, 8.14, 8.65], [3.26, 5.46, 6.76], [3.45, 0.8, 7.54], [0.58, 8.48, 4.38], [6.05, 5.87, 3.33], [3.44, 8.93, 3.92], [5.75, 1.06, 1.08], [10.55, 7.85, 6.96], [8.92, 8.44, 5.38], [5.55, 6.63, 6.79], [2.35, 2.09, 5.46], [4.28, 6.63, 4.76], [2.88, 9.06, 1.61], [7.35, 0.15, 4.98], [9.41, 8.64, 2.86], [5.87, 3.6, 2.3], [3.68, 4.92, 2.67], [9.74, 0.66, 1.89], [4.79, 7.59, 10.63], [4.54, 7.33, 2.41], [9.62, 4.39, 2.95], [2.24, 6.97, 3.37], [0.88, 7.86, 1.46], [8.39, 4.6, 8.72], [8.02, 6.7, 7.52], [9.28, 4.33, 5.34], [1.19, 4.03, 6.51], [7.45, 4.04, 4.01], [2.91, 2.71, 3.19], [7.0, 10.59, 8.97], [8.12, 2.18, 9.54], [7.69, 5.14, 1.88], [7.16, 6.4, 5.26], [2.89, 6.39, 1.12], [4.7, 1.19, 5.13], [1.0, 6.0, 10.52], [0.44, 10.23, 6.04], [0.43, 2.55, 2.05]], "Ge": [[5.77, 0.1, 6.92], [10.61, 1.9, 5.63], [7.99, 0.51, 0.38], [4.01, 0.43, 2.92], [0.75, 10.14, 0.76], [6.4, 1.64, 3.47], [2.47, 8.03, 9.99], [2.76, 10.31, 5.67], [8.59, 8.74, 8.78], [2.2, 7.43, 5.88], [6.82, 3.88, 10.56], [4.17, 2.93, 0.97], [2.77, 2.16, 9.38]], "Zr": [[3.48, 4.98, 9.47], [9.75, 4.11, 0.28], [5.96, 2.57, 8.17], [6.07, 8.68, 4.35], [4.93, 3.77, 5.02], [7.53, 6.67, 10.41], [1.27, 0.34, 3.4], [8.81, 0.42, 7.15], [4.43, 10.18, 9.61]]}}, "density": {"method": "The volume that VASP's r²SCAN gave after the learned potential's quench.", "known_error": "Against 31 measured amorphous metals it was 3% high on average, and its root-mean-square error in a change was 9%.", "g_per_cm3": 8.4}}